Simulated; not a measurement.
{"formula": "V2Te2O9", "space_group": "P2_1/c", "property": "point defect", "of": {"defect": "N on O's site", "site": ["O", "4e", 0.1906, 0.6417, 0.9498]}, "method": {"name": "HSE06 supercell at one k-point, with the atoms held where r²SCAN left them after a search in PBEsol, and corrected for its size", "program": "VASP 6.6.1, with our DFT code for the band gap and the permittivities, and pydefect 0.10.1 for the correction"}, "notes": ["In such a compound of V, HSE06's gap may be too wide as well as too narrow, and the levels' depths err with it.", "The remaining notes are on the crystal's structure and ground state.", "In our tests on thirteen oxides of pentavalent V, the gap in r²SCAN was from 13% narrower than the measured one to 30% wider, and more often wider."], "caution": "Some of these results are doubtful; see the notes after them.", "values": {"host_band_gap_eV": 3.23, "stable_charges": null, "transition_levels": [{"charges": "+3/+2", "above_valence_band_eV": 1.09, "below_conduction_band_eV": 2.15}, {"charges": "+2/-1", "above_valence_band_eV": null, "below_conduction_band_eV": null}]}, "structure": {"cell": {"a": 7.23, "b": 9.583, "c": 10.112, "beta": 93.96}, "sites": [["V", "4e", -0.0012, 0.249, 0.0397], ["V", "4e", 0.2915, 0.537, 0.2645], ["Te", "4e", 0.1377, 0.0205, 0.2881], ["Te", "4e", 0.4565, 0.2207, 0.5623], ["O", "4e", 0.0727, 0.6378, 0.57], ["O", "4e", 0.0611, 0.6394, 0.3058], ["O", "4e", 0.0951, 0.0601, 0.6739], ["O", "4e", 0.1695, 0.1512, 0.4292], ["O", "4e", 0.1906, 0.6417, 0.9498], ["O", "4e", 0.2435, 0.1963, 0.125], ["O", "4e", 0.3472, 0.0422, 0.8983], ["O", "4e", 0.4081, 0.7024, 0.2802], ["O", "4e", 0.4452, 0.0418, 0.6433]], "relaxed_in": "r²SCAN", "starting_structure": "a measured one from the Crystallography Open Database"}, "ground_state": {"method": "r²SCAN", "program": "our DFT code", "energy_above_hull_meV_per_atom": 0, "magnetic_order": "none"}, "notes_on_the_results": {"notes": ["Charges from +3 to −1 were calculated, in a supercell of 104 atoms whose images lie 12.0 Å apart. There, at one mean-value k-point, away from Γ, VASP relaxed 18 defect structures with PBEsol, and then, with r²SCAN, the best at each charge that the defect held. A relaxation stops, often at its first step in the second functional, once it is predicted to gain under 4 meV more in the first or 8 meV in the second, and that gain is counted. One that runs out of steps may have up to 50 meV left. The size correction (after Kumagai and Oba) uses a static permittivity of 14 to 22 by axis. Of three sites it is on the one that is lowest at a charge of −1, by 0.04 and 0.32 eV in PBEsol. Its other charges were started only there, and on another site its levels may differ. Of the nine sites that O has, only three were calculated.", "VASP then ran HSE06 on five of the defect's structures and on the perfect cell, with the atoms held. Those are the states that were stable in r²SCAN or might become so, and the hybrid hasn't tested any other charge. The valence-band top is the perfect cell's highest level, moved by r²SCAN's step from its k-point to the true top, and the gap of 3.2 eV is HSE06's by our DFT code. These values leave out spin–orbit coupling, which hardly changes the ground state's gap.", "The study in r²SCAN has these doubts. The closed shell at a charge of +1 came out unstable beside a stable open one, from whose structure it wasn't started. So a lower form or spin of it may have been missed, and its energy and levels aren't settled. That charge may be the lowest in mid-gap, so the energy there isn't settled. The hybrid ran only on its structures, so a level beside a charge of +1 isn't settled here either.", "As the Fermi level rises through the gap, the defect's charge seems to go from +3 to +2, then −1. (+3/+2) lies 1.09 eV above the valence-band top and 2.15 eV below the conduction-band bottom. (+2/−1) isn't settled, and came out 1.86 eV above the valence-band top and 1.38 eV below the conduction-band bottom. It takes more than one electron at once (negative U), and there the charge +1 lies 0.51 eV higher and 0 lies 0.51 eV higher.", "Counting from the valence-band top, the study from r²SCAN's energies, in the same gap, has (+3/+2) at 1.09 eV; (+2/−1) at 1.69 eV. Not all of that study's levels are settled.", "At a charge of −1, it has 1 V at 1.79 Å and 1 Te at 2.09 Å, where O had 1 V at 1.73 Å and 1 Te at 2.27 Å. At a charge of +2, with one unpaired electron and 74% of the atoms' spin on one N and one O, it has 1 O at 1.33 Å, where O had 1 V at 1.73 Å (of which 1 V is now 1.96 Å away), and lies 0.6 Å off the site, and one O atom has moved 0.9 Å towards the defect's site. At a charge of +3, it has 1 O at 1.24 Å, where O had 1 V at 1.73 Å (of which 1 V is now 1.99 Å away), and lies 0.8 Å off the site, and one V atom has moved 1.0 Å away from the defect's site.", "At a charge of +3, HSE06 leaves a force of 1.8 eV/Å, net of any in the perfect cell, on an atom, so that state might gain up to some tenths of an eV by relaxing.", "At a charge of +3 at least one starting structure didn't settle, or rearranged the whole cell, and is left out.", "No charge more positive than +3 was calculated, though it may reach one, so a level may be missing. Only the nearest neighbours are listed, so longer bonds may be left out."], "on_the_method": {"known_error": "Only two deep acceptors' levels were checked, which were 0.06 and 0.13 eV deeper than measured."}}, "run_times": {"this_property": ["Our DFT code, r²SCAN single point (52 atoms, 16 k-points): 13 s on 16 vCPUs (AMD EPYC).", "Our DFT code, HSE06 single point with band energies (52 atoms, 16 k-points, bands at 3 k-points): 6.9 min on 32 vCPUs (AMD EPYC).", "Our DFT code, r²SCAN single point with band energies (52 atoms, 36 k-points, bands at 4 k-points): 22 s on 16 vCPUs (AMD EPYC).", "Our DFT code, r²SCAN DFPT Γ-point phonons, permittivity and Born charges with their ground state (52 atoms, 24 k-points, further k-points of its own for the field's response): 5.8 min on 16 vCPUs (AMD EPYC).", "pydefect, finite-size charge corrections, 23 runs: 1 to 4 s each on 4 vCPUs, summing to 54 s.", "Its runs, timed or not, include those on the perfect crystal, and the semilocal search for the defect's structures."]}}